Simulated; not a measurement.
{"formula": "La3Rh6Bi5", "space_group": "Pmmn", "property": "Bader charges", "method": {"name": "r²SCAN, with Bader's analysis of the density", "program": "our DFT code", "known_error": "In our tests on over 100 crystals, our DFT code's and VASP's mean charges of an element differed by 0.01 e in the median, and by about 0.3 e at most, in perchlorates, where our DFT code's match a calculation with all the electrons."}, "notes": ["Sites are numbered by element in the order of the structure's list, and are given only where an element's atoms differ by 0.05 e or more.", "A Bader charge is not an oxidation state: in a salt it's usually smaller, and in an alloy it also counts how the atoms share the space.", "Our own script averages the atoms' charges, and gives any maximum of the density on a bond between two like atoms of a non-metal or metalloid to those atoms.", "Electrons between the atoms, as in an electride, count as an atom's unless the density has a maximum there.", "The values leave out spin–orbit coupling."], "structure": {"origin_choice": 2, "cell": {"a": 4.376, "b": 13.207, "c": 11.21}, "sites": [["La", "2a", 0.25, 0.25, 0.2654], ["La", "4e", 0.25, 0.5706, 0.2637], ["Rh", "2b", 0.25, 0.75, 0.0126], ["Rh", "2b", 0.25, 0.75, 0.51], ["Rh", "4e", 0.25, 0.0885, 0.9935], ["Rh", "4e", 0.25, 0.5684, 0.6351], ["Bi", "2a", 0.25, 0.25, 0.8426], ["Bi", "4e", 0.25, 0.1182, 0.5155], ["Bi", "4e", 0.25, 0.5869, 0.8711]], "relaxed_in": "r²SCAN", "starting_structure": "a calculated one from the Alexandria database"}, "values": {"mean_charges_e": {"La": 1.52, "Rh": -0.68, "Bi": -0.1}, "charges_of_unlike_sites_e": {"Rh1": -0.52, "Rh2": -0.67, "Rh3": -0.56, "Rh4": -0.87, "Bi1": -0.24, "Bi2": -0.15, "Bi3": 0.01}, "mean_basin_volumes_Å3": {"La": 22.7, "Rh": 21.3, "Bi": 25.6}}, "ground_state": {"method": "r²SCAN", "program": "our DFT code", "energy_above_hull_meV_per_atom": 23, "magnetic_order": "none"}, "run_times": {"this_property": ["Our DFT code, r²SCAN single point with Bader charges (28 atoms, 144 k-points): 97 s on 16 vCPUs (Intel Xeon)."]}}